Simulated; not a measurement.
{"formula": "LaCu2GaAl", "space_group": "I-4m2", "property": "orbital make-up of the electronic states", "method": {"name": "r²SCAN, with Löwdin's projections of the states", "program": "our DFT code", "known_error": "In our tests on 61 crystals, our DFT code and VASP agreed within 0.05 eV on a centre and 1 point on a share nine times in ten, but another choice of orbitals often changes a share by 10 to 60% of itself, and typically moves a centre by 0.1 eV, or by 0.3 for an early metal's d and 0.7 for a metal's p."}, "notes": ["Our DFT code projects the states on free atoms' orbitals, made orthogonal by Löwdin's method, and our own script averages over energy, so counts and shares are approximate.", "A shell's centre is the mean energy of the middle 80% of its filled states, over all its element's atoms, and its marks are the means around their 10% and 90% points. Its count includes its share of the bonds, so a formally empty shell has one too.", "Energies are from the Fermi level, and states are counted down to −12 eV, or −17 for La 5d, Ga 4s, Ga 4p and Al 3p. A shell may have gaps between its marks, so its centre is a mean and needn't be a level. Weight in a distant band can pull a mark far out, and the centre too.", "Densities of states are of both spins, and are converged to about 5%, except beside narrow peaks and in dips. Those at the Fermi level are averaged over about 0.1 eV, so beside a steep edge they take in its tail.", "The rest of the states lies in shells that aren't named, such as most elements' outer s, or in no orbital, as between the atoms. Most metals' empty p shells aren't projected on, so their neighbours' counts and shares take in part of that weight.", "The d shell of La is wide enough to take in part of the neighbours' states, so its weight in the filled states and at the Fermi level can be too high.", "The f shell of La is empty in the free atom, so its count is mixed in from other states, and its weight in the filled states and at the Fermi level depends much on the projection."], "structure": {"cell": {"a": 4.136, "c": 10.777}, "sites": [["La", "2a", 0, 0, 0], ["Cu", "4e", 0, 0, 0.3822], ["Ga", "2c", 0, 0.5, 0.25], ["Al", "2d", 0, 0.5, 0.75]], "relaxed_in": "r²SCAN", "starting_structure": "a calculated one from the Alexandria database"}, "values": {"filled_shells": {"La 5d": {"electrons_per_atom": 2.2, "centre_eV": -2.17, "lower_mark_eV": -5.8, "upper_mark_eV": -0.2}, "La 4f": {"electrons_per_atom": 0.2, "centre_eV": -1.64, "lower_mark_eV": -4.1, "upper_mark_eV": -0.2}, "Cu 3d": {"electrons_per_atom": 9.7, "centre_eV": -3.29, "lower_mark_eV": -3.9, "upper_mark_eV": -2.5}, "Ga 4s": {"electrons_per_atom": 1.2, "centre_eV": -6.36, "lower_mark_eV": -8.8, "upper_mark_eV": -1.7}, "Ga 4p": {"electrons_per_atom": 2.5, "centre_eV": -2.84, "lower_mark_eV": -6.8, "upper_mark_eV": -0.4}, "Al 3p": {"electrons_per_atom": 2.3, "centre_eV": -2.96, "lower_mark_eV": -7.9, "upper_mark_eV": -0.4}}, "states_at_the_fermi_level_per_eV_per_atom": 0.54, "mean_states_per_eV_per_atom_in_ranges_from_the_fermi_level": {"−1.5 to 0 eV": 0.57, "−0.3 to 0 eV": 0.58, "0 to 0.3 eV": 0.5, "0 to 1.5 eV": 0.37}, "shares_at_the_fermi_level_percent": {"La 5d": 34, "Ga 4p": 20, "Al 3p": 19, "Cu 3d": 9, "La 4f": 3, "Ga 4s": 1, "the rest": 13}, "states_at_the_fermi_level_per_eV_per_atom_of_its_element": {"La 5d": 0.93, "La 4f": 0.08, "Cu 3d": 0.13, "Ga 4s": 0.03, "Ga 4p": 0.54, "Al 3p": 0.5}}, "ground_state": {"method": "r²SCAN", "program": "our DFT code", "energy_above_hull_meV_per_atom": 64, "magnetic_order": "none"}, "notes_on_the_results": {"notes": ["Within 1.5 eV of the Fermi level the density of states, per eV and atom and averaged over about 0.1 eV, is highest (0.76) at −0.40 eV. Within 1.5 eV of the Fermi level it is lowest (0.19) at +1.10 eV."]}, "run_times": {"this_property": ["Our DFT code, r²SCAN single point with density of states (5 atoms, 9×9×9 k-mesh, 17×17×17 k-mesh for the density of states): 54 s on 4 vCPUs (AMD EPYC)."]}}